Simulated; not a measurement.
{"formula": "Tl2Hg3Te4", "space_group": "C2/c", "property": "relaxed structure and formation energy", "method": {"name": "r²SCAN+rVV10", "program": "our DFT code", "known_error": "On compounds with a large volume per atom in our tests, it missed measured formation enthalpies by 0.06 eV per atom and volumes by 1.7% on average. Its competing phases and elements may have used any of our builds. Put on one zero, their energies agreed within 0.13 meV per atom in nine of ten, but about one magnetic run in fifty ended in another state."}, "notes": ["The values with spin–orbit coupling rest on a further run, with no atom moved. All the others leave it out. In our tests on six compounds, our DFT code and VASP differed by 0.01 eV per atom on average in the coupling's effect on the formation energy.", "The hull is built from a list of measured and predicted phases of these elements, in the same method. Most of those were relaxed by a learned potential and then loosely by DFT, which in a few left the potential's cell as it was.", "Without spin–orbit coupling, which lowers free atoms of Tl, Pb, Bi and Po, the cohesive energy is too high.", "A label such as Hg1 counts that element's sites, in the structure's order.", "The formation energy is relative to hcp Tl, solid Hg and trigonal Te.", "Our list of phases has no other structure of this formula, so none was compared.", "Without spin–orbit coupling, a narrow gap in r²SCAN+rVV10 of a compound of Sb, Te, Hg or Tl can be too wide as well as too narrow.", "With spin–orbit coupling a gap in r²SCAN+rVV10 is usually too narrow, so it needn't be nearer the real one than the gap without."], "caution": "Some of these results are doubtful; see the notes after them.", "values": {"formation_energy_eV_per_atom": -0.239, "energy_above_hull_meV_per_atom": 0, "cohesive_energy_eV_per_atom": 2.12, "band_gap_eV": 0.96, "gap_is_direct": true, "least_direct_gap_eV": 0.96, "density_g_per_cm3": 8.72, "volume_Å3_per_atom": 32.19, "magnetic_order": "none", "formation_energy_with_spin_orbit_eV_per_atom": -0.221, "band_gap_with_spin_orbit_eV": 0.82, "least_direct_gap_with_spin_orbit_eV": 0.82, "dimensions_of_bonding": 3, "is_polar": false, "nearest_neighbours_Å": {"Hg–Te": 2.68, "Tl–Te": 3.28}, "neighbours": {"Tl": "4 Te at 3.28 to 3.62 Å and 1 Hg at 3.52 Å [TlTe₄, all to one side, with angles of 64 to 153°; 2 more Te at 3.96 to 4.04 Å]", "Hg1": "4 Te (2 at 2.84 and 2 at 2.87 Å) [HgTe₄ tetrahedron, angles 104 to 118°]", "Hg2": "4 Te (2 at 2.68, 1 at 3.31 and 1 at 3.35 Å, the nearest two 165° apart) and 1 Tl at 3.52 Å [HgTe₄, with angles of 75 to 165°]", "Te1": "3 Hg (1 at 2.68, 1 at 2.84 and 1 at 3.31 Å, the nearest two 94° apart) and 2 Tl at 3.34 and 3.62 Å", "Te2": "3 Hg (1 at 2.68, 1 at 2.87 and 1 at 3.35 Å, the nearest two 99° apart) and 2 Tl at 3.28 and 3.38 Å"}, "shortest_distances_of_other_pairs_Å": {"Hg–Hg": 3.61, "Tl–Tl": 3.82}, "lowest_mixture_of_other_formulas": [{"formula": "HgTe", "space_group": "F-43m", "share_of_atoms": 0.667, "formation_energy_eV_per_atom": -0.161, "structure_is_from": "the Materials Project"}, {"formula": "Tl2Te", "space_group": "C2/c", "share_of_atoms": 0.333, "formation_energy_eV_per_atom": -0.342, "structure_is_from": "the Materials Project"}], "energy_above_that_mixture_meV_per_atom": -18}, "measured": ["Measured at an unlisted temperature: a = 12.648 Å, b = 7.357 Å, c = 13.701 Å and β = 117.48° (Johnsen et al., Chemistry of Materials, 2011; COD 4000819). The relaxed volume is 2.5% larger. In the measured cell, the relaxed fractional coordinates put every atom within 0.18 Å of its measured place.", "The measured optical gap is 0.9 eV, at an unstated temperature, taken here to be of the form with space group C2/c (Johnsen et al., Chemistry of Materials, 2011).", "Measured: volume 31.42 Å³/atom (293 K, diffraction)."], "structure": {"cell": {"a": 12.718, "b": 7.432, "c": 13.809, "beta": 117.38}, "sites": [["Tl", "8f", 0.1561, 0.0887, 0.0424], ["Hg", "4e", 0, 0.1399, 0.25], ["Hg", "8f", 0.0571, 0.3749, 0.6521], ["Te", "8f", 0.1064, 0.3658, 0.4368], ["Te", "8f", 0.1872, 0.0964, 0.7698]], "relaxed_in": "r²SCAN+rVV10", "before_relaxation": {"source": "a measured one from the Crystallography Open Database", "space_group": "C2/c", "cell": {"a": 12.648, "b": 7.357, "c": 13.701, "beta": 117.48}, "sites": [["Tl", "8f", 0.1516, 0.0912, 0.0383], ["Hg", "4e", 0, 0.1381, 0.25], ["Hg", "8f", 0.0692, 0.3858, 0.6519], ["Te", "8f", 0.1053, 0.3702, 0.4337], ["Te", "8f", 0.185, 0.0987, 0.7702]]}}, "notes_on_the_results": {"notes": ["DFT reaches this structure both by itself and after a learned potential has taken the relaxation's first steps. No distortion of lower symmetry was looked for, except any that an order of spins or orbitals brings, so the crystal may be unstable against one.", "Through its 4 Te, Tl shares edges with 1 Tl and 2 Hg, and corners with 2 Tl (Tl–Te–Tl 143°) and 8 Hg. Through its 4 Te, Hg1 shares corners with 8 Tl and 8 Hg (Hg–Te–Hg 94 to 128°). Through its 4 Te, Hg2 shares edges with 2 Tl and 1 Hg, and corners with 4 Tl and 6 Hg (Hg–Te–Hg 94 to 144°).", "No moments survive from a start with parallel spins.", "The band gap is direct, at Γ.", "Its band edges weren't searched for again with spin–orbit coupling, so its gap with that may be too wide."]}, "run_times": {"relaxation_and_ground_state": ["Our DFT code, r²SCAN+rVV10 single point, 3 runs (18 atoms): from 18 s (15 k-points, spin-polarised) to 31 s (24 k-points) on 4 vCPUs (Intel Xeon), summing to 70 s.", "Our DFT code, r²SCAN+rVV10 single point, 2 runs (18 atoms, 120 k-points): 13 to 14 s each on 16 vCPUs (AMD EPYC).", "Our DFT code, r²SCAN+rVV10 relaxation, 5 runs (18 atoms): from 19 s to 65 s (both of those: 15 k-points, 5 steps) on 4 vCPUs, summing to 3.4 min.", "Our DFT code, r²SCAN+rVV10 single point with band energies, 2 runs (18 atoms, 50 k-points): 49 s (bands at 22 k-points) and 62 s (bands at 90 k-points) on 4 vCPUs.", "Our DFT code, r²SCAN+rVV10+SOC single point with band energies (18 atoms, 24 k-points, bands at 10 k-points): 80 s on 4 vCPUs (Intel Xeon 6975P-C).", "Together these used 38 vCPU-minutes."]}}